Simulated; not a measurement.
{"material": "amorphous SiO₂/largely crystalline HfO₂ with an oxide layer of La", "family": "dipole layers between amorphous silica and largely crystalline hafnia", "design": {"dopant": "La", "codopant": null, "share": 50}, "added_cations_1e14_per_cm2": {"La": 7.26}, "method": "Learned potentials made this structure. NEP89 quenched the two films, and PET-MAD relaxed them, and then, with every mass set to 25 u, melted the middle of the stack at 5000 K, held it at 3200 K for 4.5 ps, cooled it to 1400 K in 9 ps and then to 100 K, and relaxed it. r²SCAN at 500 eV (PAW, Γ point, dipole correction) then relaxed it for up to 12 steps, towards 0.12 eV/Å. Atoms tagged 0 stayed where the potentials put them, and those tagged 2 moved as one body. The undoped stacks' and crystalline oxides' values were calculated beforehand in the DFT code, with the same PAW files. A threshold shift is the vacuum step of a blank, which is the same stack with a layer of HfO₂, less this stack's.", "check_against_measurements": "This method missed its check: for six elements, differences between mean shifts were 0.32 V off, where 0.25 was allowed and predicting no change gives 0.44. That supports a large change's direction, and not its size. The other quantities are unchecked.", "limits": "There is no silicon channel, gate metal or fixed charge, and the layer was put at the interface by hand. The potentials have no explicit long-range electrostatics. PET-MAD's energies favour large dipoles more than r²SCAN's do, so it probably exaggerates differences between layers. The slab's free faces can set its gap. The melt's height is fixed by an assumed volume for each oxide, which the added thickness mostly repeats.", "note": "This is one small glass. Its step scatters from glass to glass by 0.6 to 1.2 V, depending on the layer, so only the mean of many is a prediction. A state's shares are as the DFT code divides it among the atoms, and another division would give other shares.", "zero_of_the_shifts": "The blank only adds HfO₂ to HfO₂, which should shift nothing, yet its vacuum step lies 0.26 ± 0.05 V from that of the stack with no layer, for an unknown cause. So the zero of these shifts is unsure by about that much, and those from the blank were mostly more negative than the measured ones.", "threshold_shift_of_all_cells_V": {"mean": -0.573, "standard_error": 0.06, "cells": 127, "mean_from_the_stack_with_no_layer": -0.309}, "r2SCAN": {"vacuum_step_hafnia_less_silica_eV": -1.771, "slab_gap_eV": 4.035, "highest_filled_state_shares": {"O": 0.93, "Si": 0.0, "Hf": 0.06, "La": 0.0}, "lowest_empty_state_shares": {"O": 0.39, "Si": 0.0, "Hf": 0.61, "La": 0.0}, "threshold_shift_V": 0.795, "largest_force_left_eV_per_angstrom": 0.07, "dopants": {"La": {"effective_coordination_number": 5.11, "oxygen_bond_angstrom": 2.429, "share_of_its_oxygens_on_Si": 0.52, "share_of_its_oxygens_on_Hf": 0.52}}, "Si_O_Si_bridges": 41, "oxygens_on_one_Si": 14, "O_O_bonds": 0}, "structure_from_the_learned_potentials": {"cell_angstrom": [10.5, 10.5, 30.0], "elements": "O O O O O O Si O Si Si Si O O O O O Si Si Si O O O O O O Si Si Si O O O Si O O O O Si O O O O Si O O O O Si Si O O Si Si O O Si O O O O O Si Si Si Si O O O Si O O O Si O O Hf O O Hf O Hf O O O Hf O Hf O O O O Hf O Hf Hf Hf Hf O O O O O O Hf O O O Hf O Hf O O O O Hf O O Hf Hf O O O Hf O O Hf O Hf O O O Hf Hf O O O Hf Hf O O O O Hf O O O La O O O La La La O La O La O O La O O O La O", "tags": "10111001101101000101001001100010000101111001000010001111001111100101010121112212222122111221211121121122211112112222121221122112211122122111222111111111111111111111", "positions_angstrom": [[7.844, 2.455, 10.176], [5.072, 6.774, 6.659], [6.631, 6.352, 10.941], [5.463, 1.877, 14.585], [1.173, 8.277, 13.885], [7.881, 7.636, 6.322], [1.552, 8.604, 6.664], [3.74, 7.659, 9.886], [3.123, 6.13, 9.774], [4.148, 9.952, 6.497], [9.18, 9.47, 10.507], [3.658, 5.177, 10.968], [2.979, 3.093, 6.566], [3.136, 3.867, 15.56], [3.766, 5.393, 8.389], [9.77, 1.144, 8.754], [4.413, 2.364, 6.798], [4.119, 8.96, 10.781], [8.202, 1.289, 9.157], [2.513, 1.467, 14.977], [1.189, 4.68, 8.148], [5.832, 3.13, 6.49], [10.068, 7.744, 16.101], [2.469, 7.542, 7.529], [9.342, 5.638, 5.601], [2.637, 7.73, 13.419], [10.138, 8.046, 14.488], [9.357, 4.074, 6.047], [6.7, 7.83, 8.513], [0.802, 9.751, 7.528], [1.512, 6.381, 9.849], [0.252, 5.694, 9.009], [4.373, 0.968, 5.949], [9.897, 6.681, 8.009], [2.63, 5.498, 6.066], [8.453, 8.027, 10.489], [3.447, 0.871, 8.951], [9.979, 1.421, 13.626], [0.204, 9.668, 9.938], [8.554, 9.581, 18.552], [0.989, 3.484, 14.096], [7.42, 2.819, 6.77], [1.883, 1.278, 8.768], [3.256, 3.471, 12.967], [0.444, 3.66, 5.959], [4.423, 2.023, 8.386], [1.805, 4.212, 6.691], [0.62, 0.262, 8.767], [5.772, 8.789, 10.921], [3.784, 10.035, 8.089], [9.432, 7.019, 6.468], [6.34, 7.835, 6.936], [3.433, 8.611, 12.26], [9.775, 5.022, 10.06], [6.862, 7.724, 10.136], [2.518, 6.137, 13.079], [8.34, 2.939, 5.361], [7.462, 1.465, 7.703], [5.05, 5.394, 13.282], [3.703, 0.026, 10.405], [2.515, 2.951, 14.33], [9.97, 2.939, 14.18], [3.654, 5.012, 12.581], [3.541, 6.37, 7.114], [8.438, 3.956, 7.445], [7.979, 10.321, 9.802], [2.795, 9.296, 5.792], [6.513, 0.668, 14.578], [5.598, 9.187, 6.372], [9.416, 9.909, 12.024], [0.24, 7.899, 5.925], [9.044, 0.148, 13.369], [7.777, 3.172, 22.62], [7.11, 3.523, 16.36], [2.23, 6.885, 20.574], [1.448, 8.728, 19.99], [7.776, 10.173, 22.621], [3.938, 1.418, 23.118], [9.684, 3.028, 15.79], [1.273, 6.668, 24.213], [7.821, 1.42, 24.578], [10.305, 6.67, 22.819], [10.304, 3.169, 22.821], [5.167, 1.609, 19.354], [2.568, 4.918, 24.589], [1.273, 3.168, 24.213], [3.524, 3.087, 18.981], [5.822, 9.689, 14.688], [5.906, 6.379, 19.752], [7.82, 4.92, 24.576], [6.528, 3.167, 24.207], [3.76, 8.362, 21.015], [9.19, 4.919, 23.105], [2.282, 2.943, 20.526], [4.63, 4.914, 19.201], [4.921, 8.216, 19.232], [0.127, 1.418, 24.633], [4.857, 1.692, 17.26], [0.507, 6.235, 20.144], [5.381, 1.417, 24.639], [4.675, 4.979, 17.228], [7.506, 0.643, 13.292], [1.274, 10.167, 24.214], [0.126, 4.919, 24.635], [2.527, 6.671, 22.632], [6.547, 8.717, 20.224], [8.377, 2.007, 17.167], [1.603, 1.113, 19.65], [2.674, 10.213, 20.527], [10.303, 10.168, 22.822], [9.08, 1.399, 20.954], [4.2, 10.214, 19.161], [5.051, 10.168, 22.826], [6.527, 6.667, 24.207], [2.568, 1.421, 24.59], [5.38, 8.417, 24.638], [5.172, 3.242, 16.112], [9.191, 1.418, 23.106], [8.638, 4.922, 20.836], [2.526, 3.172, 22.63], [7.778, 6.672, 22.62], [7.808, 6.915, 20.408], [0.835, 3.638, 19.457], [2.568, 8.42, 24.587], [3.94, 8.418, 23.116], [8.959, 8.477, 21.011], [9.976, 5.101, 18.935], [5.38, 4.918, 24.638], [7.82, 8.419, 24.575], [5.985, 3.545, 19.75], [7.883, 10.278, 20.375], [7.816, 2.919, 20.423], [0.126, 8.417, 24.635], [5.052, 3.168, 22.826], [7.023, 6.885, 15.332], [6.528, 10.167, 24.208], [9.191, 8.418, 23.105], [7.226, 1.347, 18.729], [3.76, 1.49, 21.04], [5.318, 8.528, 17.335], [5.052, 6.667, 22.824], [3.938, 4.918, 23.117], [2.526, 10.174, 22.631], [3.327, 4.929, 20.886], [7.495, 0.673, 15.898], [8.773, 5.432, 15.568], [10.199, 1.058, 17.371], [8.926, 3.942, 13.49], [8.578, 6.568, 18.579], [0.261, 9.345, 18.041], [7.494, 8.764, 16.634], [3.799, 10.075, 16.037], [0.537, 5.106, 17.192], [8.076, 4.42, 11.231], [6.434, 1.227, 20.92], [2.726, 6.423, 16.518], [3.663, 7.817, 14.683], [8.796, 3.426, 18.639], [6.012, 7.437, 13.438], [9.296, 9.492, 14.497], [9.353, 6.866, 13.759], [2.3, 8.683, 16.979], [1.28, 2.705, 17.276], [3.383, 6.7, 18.883]]}, "structure_after_r2SCAN": {"cell_angstrom": [10.5, 10.5, 30.0], "elements": "O O O O O O Si O Si Si Si O O O O O Si Si Si O O O O O O Si Si Si O O O Si O O O O Si O O O O Si O O O O Si Si O O Si Si O O Si O O O O O Si Si Si Si O O O Si O O O Si O O Hf O O Hf O Hf O O O Hf O Hf O O O O Hf O Hf Hf Hf Hf O O O O O O Hf O O O Hf O Hf O O O O Hf O O Hf Hf O O O Hf O O Hf O Hf O O O Hf Hf O O O Hf Hf O O O O Hf O O O La O O O La La La O La O La O O La O O O La O", "tags": "10111001101101000101001001100010000101111001000010001111001111100101010121112212222122111221211121121122211112112222121221122112211122122111222111111111111111111111", "positions_angstrom": [[7.838, 2.435, 10.184], [5.072, 6.774, 6.659], [6.624, 6.364, 10.884], [5.462, 2.216, 14.582], [1.24, 8.636, 13.882], [7.881, 7.636, 6.322], [1.552, 8.604, 6.664], [3.727, 7.729, 9.864], [3.123, 6.189, 9.764], [4.148, 9.952, 6.497], [9.169, 9.529, 10.507], [3.667, 5.322, 11.015], [2.979, 3.093, 6.566], [3.044, 4.241, 15.581], [3.766, 5.393, 8.389], [9.77, 1.144, 8.754], [4.413, 2.364, 6.798], [4.152, 9.018, 10.743], [8.202, 1.289, 9.157], [2.451, 1.823, 15.063], [1.189, 4.68, 8.148], [5.832, 3.13, 6.49], [10.17, 8.177, 16.135], [2.469, 7.542, 7.529], [9.342, 5.638, 5.601], [2.658, 7.979, 13.424], [10.216, 8.396, 14.514], [9.357, 4.074, 6.047], [6.7, 7.83, 8.513], [0.802, 9.751, 7.528], [1.512, 6.403, 9.829], [0.252, 5.694, 9.009], [4.373, 0.968, 5.949], [9.897, 6.681, 8.009], [2.63, 5.498, 6.066], [8.442, 8.084, 10.586], [3.447, 0.871, 8.951], [10.005, 1.703, 13.558], [0.2, 9.659, 9.934], [8.538, 10.053, 18.536], [0.952, 3.805, 14.025], [7.42, 2.819, 6.77], [1.883, 1.278, 8.768], [3.27, 3.716, 13.027], [0.444, 3.66, 5.959], [4.423, 2.023, 8.386], [1.805, 4.212, 6.691], [0.62, 0.262, 8.767], [5.795, 8.828, 10.899], [3.784, 10.035, 8.089], [9.432, 7.019, 6.468], [6.34, 7.835, 6.936], [3.505, 8.75, 12.244], [9.775, 5.026, 10.055], [6.879, 7.75, 10.133], [2.505, 6.386, 13.11], [8.34, 2.939, 5.361], [7.462, 1.465, 7.703], [5.024, 5.656, 13.366], [3.744, 0.086, 10.4], [2.455, 3.285, 14.37], [9.951, 3.218, 14.128], [3.648, 5.255, 12.634], [3.541, 6.37, 7.114], [8.438, 3.956, 7.445], [7.96, 10.298, 9.727], [2.795, 9.296, 5.792], [6.529, 1.016, 14.558], [5.598, 9.187, 6.372], [9.37, 10.192, 11.95], [0.24, 7.899, 5.925], [9.045, 0.444, 13.299], [7.726, 3.682, 22.6], [7.087, 3.911, 16.317], [2.212, 7.376, 20.552], [1.432, 9.225, 20.001], [7.725, 10.683, 22.601], [3.887, 1.928, 23.098], [9.662, 3.338, 15.733], [1.222, 7.177, 24.193], [7.769, 1.93, 24.558], [10.254, 7.179, 22.799], [10.253, 3.679, 22.801], [5.132, 2.104, 19.319], [2.516, 5.428, 24.569], [1.222, 3.677, 24.193], [3.485, 3.605, 18.946], [5.837, 10.033, 14.655], [5.885, 6.872, 19.723], [7.769, 5.43, 24.556], [6.476, 3.677, 24.187], [3.735, 8.865, 20.995], [9.139, 5.428, 23.085], [2.276, 3.472, 20.51], [4.622, 5.406, 19.141], [4.902, 8.707, 19.214], [0.076, 1.928, 24.613], [4.815, 2.185, 17.236], [0.5, 6.737, 20.075], [5.329, 1.927, 24.619], [4.659, 5.428, 17.173], [7.519, 0.988, 13.269], [1.222, 10.677, 24.193], [0.075, 5.429, 24.615], [2.475, 7.181, 22.612], [6.517, 9.212, 20.214], [8.339, 2.412, 17.156], [1.623, 1.607, 19.563], [2.656, 10.719, 20.498], [10.252, 10.677, 22.802], [9.038, 1.896, 20.936], [4.183, 10.704, 19.139], [5.0, 10.678, 22.806], [6.476, 7.176, 24.186], [2.516, 1.931, 24.57], [5.329, 8.926, 24.618], [5.148, 3.682, 16.04], [9.139, 1.928, 23.086], [8.611, 5.417, 20.817], [2.474, 3.682, 22.61], [7.726, 7.181, 22.6], [7.774, 7.419, 20.385], [0.78, 4.117, 19.496], [2.517, 8.93, 24.567], [3.888, 8.927, 23.096], [8.924, 8.98, 20.994], [9.928, 5.564, 18.928], [5.329, 5.427, 24.618], [7.768, 8.929, 24.555], [5.963, 4.033, 19.69], [7.846, 10.773, 20.34], [7.775, 3.41, 20.4], [0.075, 8.926, 24.615], [5.0, 3.677, 22.806], [7.102, 7.26, 15.293], [6.476, 10.676, 24.188], [9.14, 8.927, 23.085], [7.171, 1.781, 18.712], [3.727, 1.999, 21.021], [5.354, 9.001, 17.338], [5.0, 7.177, 22.804], [3.887, 5.427, 23.097], [2.474, 10.684, 22.611], [3.315, 5.423, 20.868], [7.501, 1.037, 15.884], [8.829, 5.743, 15.521], [10.167, 1.497, 17.401], [8.873, 4.19, 13.442], [8.542, 7.05, 18.563], [0.264, 9.816, 18.046], [7.536, 9.118, 16.63], [3.826, 10.496, 16.007], [0.457, 5.509, 17.169], [8.016, 4.448, 11.186], [6.398, 1.746, 20.902], [2.614, 6.864, 16.534], [3.672, 8.104, 14.696], [8.757, 3.879, 18.605], [5.963, 7.734, 13.475], [9.295, 9.788, 14.43], [9.543, 7.136, 13.82], [2.322, 9.146, 16.99], [1.257, 3.118, 17.316], [3.362, 7.177, 18.856]]}, "run_times": ["melt and quench of 2 cells with the learned potential PET-MAD, 64 runs (164 atoms): 2,375 to 5,383 s each on 4 vCPUs (AMD EPYC, Intel Xeon).", "r²SCAN relaxation, 128 runs (164 atoms): 133 to 978 s each on 16 vCPUs (AMD EPYC, Intel Xeon).", "HSE06 single point, 4 runs (164 atoms): 462 to 799 s each on 16 vCPUs (AMD EPYC, Intel Xeon)."]}